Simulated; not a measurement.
{"formula": "CsPbCl3", "space_group": "Pm-3m", "property": "the gap and the moments in a hybrid functional", "method": {"name": "a hybrid functional, starting from the crystal as relaxed in r²SCAN+rVV10", "program": "dft", "settings": {"hybrid": "PBE0"}, "run_in": "PBE0", "as_run": ["The DFT code calculated the crystal as relaxed in r²SCAN+rVV10, with no atom moved, in PBE0, which has 25% exact exchange at every range, with the rest of exchange and correlation from PBE."], "in_general": "Bands and any moments are made self-consistent in the hybrid from the ground state's magnetic order, with atoms held and without spin–orbit coupling. The less a crystal screens, the more exact exchange it needs. In our tests against 125 nonmagnetic solids' measured gaps, HSE06 was mostly nearer where PBE0 gave under 5 eV, which averaged 0.5 too wide. PBE0 was nearer above. Beyond 6.5 eV both fell short. The DFT code gives the levels and the moments, and our own scripts find the band edges among them.", "caveats": ["Spin–orbit coupling, which is left out, may narrow this gap. In our tests on 186 insulators with lead, pooled over methods from PBE and r²SCAN to hybrids and G₀W₀, it took 0.3 eV off the gap in the median, and up to 1.4."]}, "notes": ["The DFT code calculated the crystal as relaxed in r²SCAN+rVV10, with no atom moved, in PBE0, which has 25% exact exchange at every range, with the rest of exchange and correlation from PBE."], "structure": {"cell": {"a": 5.627}, "sites": [["Cs", "1a", 0, 0, 0], ["Pb", "1b", 0.5, 0.5, 0.5], ["Cl", "3c", 0, 0.5, 0.5]], "relaxed_in": "r²SCAN+rVV10", "starting_structure": "a calculated one from the Materials Project"}, "values": {"band_gap_by_PBE0_in_eV": 3.29}, "notes_on_the_results": {"notes": ["Band gap (PBE0): 3.29 eV, direct, at R. Spin–orbit coupling, which is left out, may narrow this gap. In our tests on 186 insulators with lead, pooled over methods from PBE and r²SCAN to hybrids and G₀W₀, it took 0.3 eV off the gap in the median, and up to 1.4. r²SCAN+rVV10's own gap is 2.31 eV, and direct."]}, "run_times": {"this_calculation": ["PBE0 single point (5 atoms, 54 k-points): 19 s on 16 vCPUs (AMD EPYC)."]}}